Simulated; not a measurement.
{"material": "amorphous Ga₁₁Sb₁₁Se₅₆.₉Te₂₁.₁", "family": "chalcogenide glasses", "design": {"Ge": 0, "As": 0, "Sb": 11, "Si": 0, "Ga": 11, "chalcogens": {"Se": 73, "Te": 27}}, "nominal_atomic_percent": {"Ga": 11, "Sb": 11, "Se": 56.94, "Te": 21.06}, "method": "One small cell of this glass, which a learned potential quenched from the melt. r²SCAN-D3 in the DFT code relaxed the atoms without spin, in a cell whose volume the potential had set, and HSE06 was run on the result. A gap lies between a cell's highest filled and lowest empty levels at Γ. The gap without tail states leaves about four orbitals per hundred atoms out of each band. The formation energy is from the elements' crystals, with no correction. The quench is many orders of magnitude faster than any real melt's, and the glass has no hydrogen or pores, so a deposited film may be denser or lighter. This composition may crystallise or unmix when it is really melted. In tests r²SCAN-D3 lowered the potential's resting cells by 20 to 75 meV/atom, so the potential's structures are approximate. No glass with Sb and without Ge was compared with measurements. In such selenides this potential has given Sb four Se at 2.72 Å, where measured Ge–Ga–Sb–Se glasses have three at 2.58 Å, so this network may be its artefact.", "check_against_measurements": "None of these values has been checked against measurements.", "atoms_in_the_cell": {"Ga": 9, "Sb": 9, "Se": 47, "Te": 17}, "shows_crystalline_order": false, "formation_energy_ev_per_atom": -0.149, "relaxation": {"converged": true, "steps": 43, "energy_change_ev": -3.433, "largest_force_left_ev_per_angstrom": 0.028}, "structure_from_the_learned_potential": {"cubic_cell_side_angstrom": 13.618, "positions_angstrom": {"Ga": [[8.822, 10.41, 0.962], [4.59, 1.719, 9.412], [3.435, 11.635, 10.123], [9.854, 12.827, 3.971], [6.184, 6.743, 0.115], [5.586, 9.485, 9.194], [5.985, 9.059, 3.022], [12.066, 11.731, 2.063], [6.469, 12.02, 3.391]], "Sb": [[2.69, 8.333, 11.82], [7.006, 3.229, 1.334], [13.274, 12.564, 9.211], [1.99, 1.744, 12.026], [12.742, 7.263, 4.983], [13.586, 1.998, 5.029], [3.961, 6.24, 3.164], [0.563, 2.6, 8.461], [10.646, 4.128, 0.371]], "Se": [[6.743, 2.748, 9.938], [10.755, 8.702, 6.02], [7.759, 9.606, 8.119], [11.609, 0.329, 2.79], [4.764, 0.827, 7.195], [13.068, 1.07, 10.698], [11.547, 5.024, 5.374], [7.83, 0.308, 3.456], [6.414, 10.754, 1.201], [5.047, 10.29, 11.432], [12.265, 8.9, 10.714], [9.358, 3.538, 2.51], [4.267, 0.061, 11.136], [1.18, 0.159, 0.478], [10.097, 10.519, 3.027], [9.517, 8.297, 0.05], [7.658, 1.149, 13.511], [1.012, 13.252, 5.529], [5.31, 7.082, 9.505], [11.172, 3.94, 10.092], [6.87, 6.902, 2.466], [0.534, 3.834, 12.897], [1.315, 5.582, 3.73], [0.581, 7.352, 7.274], [2.983, 7.124, 9.477], [6.616, 4.262, 8.152], [1.696, 13.512, 7.794], [11.954, 11.447, 13.305], [3.781, 6.543, 13.439], [4.076, 2.541, 0.005], [10.031, 12.463, 6.326], [3.637, 8.781, 3.446], [4.479, 5.572, 5.676], [7.307, 4.771, 12.906], [0.45, 10.812, 3.038], [6.984, 10.202, 4.846], [12.841, 2.735, 0.875], [1.18, 11.116, 10.725], [2.821, 12.159, 0.227], [2.949, 2.949, 1.995], [2.935, 3.415, 9.903], [1.68, 3.531, 6.243], [9.691, 12.107, 13.125], [12.034, 1.834, 7.051], [13.044, 4.925, 9.035], [10.819, 7.72, 9.276], [4.038, 10.787, 7.954]], "Te": [[8.138, 3.389, 6.307], [9.554, 5.922, 10.561], [0.59, 6.676, 1.463], [6.292, 7.26, 6.186], [4.36, 1.803, 3.825], [11.659, 7.282, 2.153], [9.133, 10.85, 9.849], [7.895, 13.326, 9.742], [12.198, 10.83, 6.17], [7.558, 8.304, 12.059], [7.192, 13.545, 7.065], [3.954, 12.724, 3.682], [9.11, 5.949, 5.77], [1.302, 9.673, 6.64], [1.44, 10.067, 0.784], [13.608, 7.072, 11.906], [9.705, 2.026, 12.298]]}}, "structure_relaxed_by_dft": {"cubic_cell_side_angstrom": 13.618, "positions_angstrom": {"Ga": [[8.888, 10.618, 0.519], [4.456, 1.669, 9.471], [3.436, 11.476, 10.05], [9.791, 13.051, 3.476], [6.337, 6.53, 13.367], [5.457, 9.309, 8.871], [6.164, 9.243, 2.642], [12.081, 11.69, 1.805], [6.534, 12.185, 3.128]], "Sb": [[2.85, 8.214, 11.766], [7.441, 3.137, 1.475], [13.292, 12.149, 9.519], [2.208, 1.587, 12.306], [12.64, 7.604, 4.932], [12.908, 2.044, 5.707], [4.294, 6.37, 2.784], [0.043, 2.541, 9.171], [10.838, 4.639, 0.377]], "Se": [[6.388, 2.988, 10.014], [10.564, 9.006, 5.803], [7.534, 9.995, 7.87], [11.673, 0.371, 2.363], [4.622, 0.688, 7.249], [13.383, 0.698, 11.217], [11.376, 5.323, 5.277], [7.688, 0.575, 3.566], [6.508, 11.04, 0.892], [4.972, 9.948, 11.217], [12.1, 8.759, 10.735], [9.689, 3.854, 2.554], [4.215, 13.514, 11.11], [1.368, 13.355, 0.591], [9.983, 10.728, 2.652], [9.43, 8.397, 13.363], [8.204, 1.067, 0.001], [0.877, 13.492, 5.902], [5.196, 6.958, 8.948], [10.225, 2.609, 10.568], [6.986, 7.044, 2.035], [1.051, 3.934, 13.07], [1.491, 6.205, 3.643], [0.293, 7.727, 7.377], [2.905, 6.996, 9.506], [6.322, 3.886, 7.833], [1.391, 0.058, 8.175], [12.204, 11.183, 13.069], [3.962, 6.287, 13.141], [4.482, 2.462, 0.002], [10.1, 12.835, 5.892], [3.904, 8.857, 3.249], [5.22, 5.416, 5.152], [7.554, 4.524, 12.911], [0.31, 10.653, 2.973], [7.083, 10.38, 4.523], [13.162, 3.596, 1.214], [1.356, 10.938, 11.031], [3.498, 12.656, 1.025], [3.25, 3.062, 1.898], [2.656, 3.199, 10.127], [0.903, 3.622, 6.903], [10.046, 12.048, 12.568], [11.622, 1.475, 7.857], [11.939, 4.221, 10.568], [10.672, 7.784, 9.134], [3.762, 10.724, 7.785]], "Te": [[8.264, 2.765, 6.692], [9.299, 6.101, 10.504], [0.606, 6.886, 1.333], [7.117, 7.042, 5.647], [4.321, 2.059, 3.949], [11.546, 7.289, 1.827], [8.941, 10.962, 9.765], [7.782, 13.519, 9.883], [11.985, 11.137, 5.69], [7.595, 8.063, 11.565], [7.088, 0.061, 7.141], [3.882, 12.844, 3.553], [9.321, 5.744, 6.734], [0.922, 10.13, 7.176], [1.23, 9.653, 0.813], [13.598, 6.806, 11.464], [10.566, 1.698, 13.031]]}}, "run_times": ["a learned potential's quench at 0.5 K/ps in LAMMPS, 4 melts to a run, 4 runs (399 to 400 atoms): 5,926 to 6,782 s each on 4 vCPUs (AMD EPYC).", "a learned potential's quench of 6 small cells in LAMMPS (81 atoms): 257 s on 4 vCPUs (AMD EPYC).", "r²SCAN-D3 relaxation, 6 runs (81 to 82 atoms): 234 to 875 s each on 16 vCPUs (AMD EPYC, Intel Xeon).", "r²SCAN-D3 single point, 6 runs (81 to 82 atoms): 20 to 32 s each on 16 vCPUs (AMD EPYC, Intel Xeon).", "HSE06 single point, 6 runs (81 to 82 atoms): 55 to 73 s each on 16 vCPUs (AMD EPYC, Intel Xeon)."]}